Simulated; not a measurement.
{"formula": "GdTc2P2", "space_group": "I4/mmm", "property": "optical response and colour of a metal", "method": {"name": "r²SCAN", "program": "dft", "known_error": "In our tests on 21 metals, its reflectance near 633 nm missed the measured one by 4 percentage points in the median, but by 19 to 28 in copper, TiN and AuAl₂, and in an earlier test by 38 in VN."}, "notes": ["The spectrum is that of independent particles, without local fields or spin–orbit coupling. The free electrons' damping isn't calculated, but taken as 0.1 eV. The transitions between bands are smeared by 0.1 eV, and their lifetimes, which would smooth peaks and dips, are left out.", "A reflectance is a flat surface's at normal incidence, and the colour is that of its mirror reflection in daylight. They and ε are means over polarisations. The film is free-standing and has that mean ε, and the sunlight is AM1.5G. The sphere is far smaller than the wavelength, and a value for a range is a mean over photon energy. The dip is the lowest clear local minimum from 390 to 750 nm, and its place is only rough.", "These are the figures of the magnetic order that is given, and can change much with that order. The plasma energy and colour can be far off if the moments are false. r²SCAN misplaces the f levels of Gd, so the transitions from or to them are unreliable.", "The lowest plasmon is taken as the first energy at which ε₁ rises through zero with an ε₂ under 2, or under 5 if that zero is sharp. The strongest peak of energy loss can lie far higher. Over 8 eV ε₁ often grazes zero, so the plasmon can be many eV wide, and another zero could have counted. Its energy hasn't been tested against measurement.", "The remaining notes are on the crystal's structure and ground state.", "r²SCAN can choose the wrong magnetic order in a metal."], "caution": "The crystal's structure or ground state is in some doubt; see the notes after the results.", "structure": {"cell": {"a": 4.136, "c": 9.587}, "sites": [["Gd", "2a", 0, 0, 0], ["Tc", "4d", 0, 0.5, 0.25], ["P", "4e", 0, 0, 0.3663]], "relaxed_in": "r²SCAN", "starting_structure": "a guess, made by putting other elements into another crystal's structure, and relaxing or resizing it with learned potentials"}, "values": {"unscreened_plasma_energy_of_free_electrons_eV": 4.61, "least_unscreened_plasma_energy_over_polarisations_eV": 4.08, "polarisation_of_plasmon_and_onset": "along c", "lowest_plasmon_eV": 19.97, "interband_onset_eV": null, "reflectance_percent": {"450 nm": 41, "550 nm": 47, "633 nm": 44, "650 nm": 43}, "permittivity_at_633_nm": {"ε1": 7.1, "ε2": 14}, "dip_in_reflectance": {"wavelength_nm": 740, "reflectance_percent": 41}, "interband_ε2": {"0.5 eV": 32, "0.75 eV": 31, "1 eV": 24, "1.25 eV": 18, "1.5 eV": 11, "2 eV": 14, "3 eV": 13, "5 eV": 9.9}, "colour_CIELAB": {"L*": 73, "a*": -1, "b*": 5, "C*": 5}, "sunlight_absorbed_by_an_opaque_piece_percent": 48, "daylight_through_a_10_nm_film_percent": 30, "width_of_hyperbolic_range_eV": 0.0, "absorption_of_a_small_sphere_in_water_um2_per_um3": {"400 to 700 nm": 15, "700 to 1350 nm": 8.1}, "mean_interband_ε2_from_800_to_2500_nm": 23}, "ground_state": {"method": "r²SCAN", "program": "dft", "energy_above_hull_meV_per_atom": 22, "magnetic_order": "ferromagnetic", "kind_of_order_is_decided_in_this_method": false}, "notes_on_the_results": {"notes": ["The free electrons' plasma energy is 4.61 eV (4.1 across c and 5.5 along c). The plasmon is given for light polarised along c, where the crystal conducts best. That polarisation's ε₁ first rises through zero at 2.39 eV, but with an ε₂ of 7.0 that is too damped to count as a plasmon. The lowest zero that is sharp, or has little loss, is the plasmon at 19.97 eV.", "Up to 8 eV, the mean ε₂ of the transitions between bands has a local peak of 15 at 2.2 eV. For light polarised along c, the ε₂ of the transitions between bands is already over 1 at 0.3 eV, the lowest energy that is looked at, so no onset is given. A clear window, in which it stays under 1 just above the plasmon, is looked for only where the plasmon lies under 5 eV.", "At 633 nm, by axis, ε is 11 + 15i across c and −0.44 + 11i along c. Depending on the polarisation, it reflects 43% across c and 45% along c, a contrast of 2 points.", "Between 0.5 and 5 eV, a small sphere of it in water absorbs with its most prominent peak at 1.52 eV, where its cross-section for each volume is 13 μm² per μm³ and ε is 1.2 + 11i for the polarisation that absorbs most. By 5 eV that cross-section has risen further, to 37. The sphere's plasmon needs ε₁ near −3.5 and a small ε₂.", "From 1.49 eV to 2.39 eV, ε₁ is negative for one polarisation and positive for another, and that is the widest of several such stretches. But to count as hyperbolic it has to be larger in size than ε₂ in both, and no such range is 0.05 eV wide. Within that stretch it comes nearest at 1.60 eV, where ε is 4.3 + 9.9i across c and −4.7 + 11i along c.", "The remaining notes are on the crystal's structure and ground state.", "The magnetic order is undecided, since the lowest states are too close to rank with confidence."]}, "run_times": {"this_property": ["r²SCAN single point with independent-particle optics (5 atoms, 1,152 k-points, 288-point k-mesh for the optics, 82 bands, k·p interpolation between the k-points, spin-polarised): 37 s on 4 vCPUs (AMD EPYC)."]}}